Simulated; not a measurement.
{"reaction": "GaMe3(OMe2) → GaMe3 + Me2O", "what": "Loss of OMe2 from (dimethyl ether)trimethylgallium as a neutral molecule, in the gas", "ligands": {"Me": "methyl", "OMe2": "dimethyl ether"}, "about": "Each species is calculated as one uncharged molecule in vacuum, in its lowest form found, whatever its form in a real solid, liquid or vapour. Molecules are chosen to fill series, and some have never been made.", "series": ["Loss of OMe2 from MMe3(OMe2) as a neutral molecule, in the gas", "Loss of L from GaMe3L as a neutral molecule, in the gas", "Loss of OMe2 from Ga(OMe2)Z3 as a neutral molecule, in the gas"], "method": {"program": "The DFT code, in Gaussian basis sets, with all electrons and scalar relativity (X2C).", "structures": "Shapes, conformers and spins were searched with the learned potential OrbMol-v2. The lowest few of each spin were then relaxed in PBE0-D3(BJ), which also gave the harmonic vibrations. That used x2c-TZVPPall on C and H, and the energies' basis on other atoms.", "energies": "Single points on those structures, each with a search for lower electronic states, in x2c-TZVPPall (quadruple zeta from K on) with added diffuse functions, and with no counterpoise correction. Open shells are unrestricted, and so is a singlet where that lowers it. Each species has the spin that is lowest in ωB97M-V, which is the main method. ωB97M(2) is a double hybrid.", "CCSD(T)": "On restricted Hartree–Fock orbitals, in x2c-TZVPPall, plus MP2's change on going to x2c-QZVPPall with added diffuse functions. Hf to Hg instead have cc-pwCVTZ-PP and cc-pwCVQZ-PP, with core potentials. The valence is correlated, with any shells just under it, and the rest is frozen. It isn't extrapolated to a complete basis.", "thermal_terms": "An ideal gas at 1 bar, of rigid rotors with PBE0-D3(BJ)'s unscaled harmonic vibrations. The entropy of modes under about 100 cm⁻¹ is damped by Grimme's formula. Only one conformer counts, so entropies and free energies of floppy molecules are rough. All the methods share these terms, and the spin–orbit shift.", "charges_and_bond_orders": "Intrinsic charges and spin populations come from the DFT code's own form of intrinsic atomic orbitals, and bond orders are Wiberg–Mayer indices in similar orbitals.", "spin_orbit_coupling": "Only degenerate radicals' first-order lowering is counted, from their PBE0 orbitals, or for a free atom from the DFT code's built-in PBE atom."}, "check_against_measurements": "On 25 measured binding enthalpies of neutral ligands (mostly CO on transition metals, and amines and ethers on group 13), ωB97M-V is off by a mean of 13 kJ/mol (12%), and misses the marks that were set beforehand. Its changes between like molecules are 52% off, and 23 of the 27 clear ones have the right sign. The other methods' mean errors are PBE0-D3(BJ) 14% (a miss), r²SCAN-D4 17% (a miss), ωB97M(2) 27% (a miss), CCSD(T) 9.9% on 18. CCSD(T)'s leaves out 2 cases with a free Cu atom or opposed spins, withheld by a rule made after this check showed that such values can be far off.", "check_of_the_search": "Of 139 random reactions that were searched again, with 2.5 times the effort and other random starts, 0 of 263 species and 2 of 32 saddles came out over 4 kJ/mol lower. The largest fall in a barrier was 41 kJ/mol (13%). The reaction enthalpies moved by a mean of 0.1 kJ/mol (0.04%). That leaves out 1 whose repeat hadn't ended.", "products_less_reactants": {"enthalpy_at_298_K_kJ_per_mol": {"ωB97M-V": 52.8, "PBE0-D3(BJ)": 46.5, "r²SCAN-D4": 52.3, "ωB97M(2)": 54.1, "CCSD(T)": 56.2}, "agreement": "The 5 values agree on its sign. They span 10 kJ/mol, or 18% of ωB97M-V's.", "its_parts_kJ_per_mol": {"ωB97M-V electronic energy": 59.7, "spin–orbit shift": 0.0, "PBE0-D3(BJ) zero-point energy": -7.4, "heating to 298 K": 0.5}, "PBE0-D3(BJ)_entropy_at_298_K_J_per_mol_K": 155, "ωB97M-V_Gibbs_energy_at_1_bar_kJ_per_mol": {"298 K": 7, "500 K": -24, "700 K": -53}, "D3(BJ)_dispersion's_part_of_PBE0's_value_kJ_per_mol": 15.7}, "the_broken_bond_in_PBE0-D3(BJ)": {"ligand": "OMe2", "distances_Å": {"Ga–O": 2.229}, "bond_order": 0.27, "relaxed_force_constant_N_per_m": 42, "ligand's_intrinsic_charge_e": 0.17, "ligand's_Bader_charge_e": 0.04, "electronic_energy_to_part_the_unrelaxed_fragments_kJ_per_mol": 64, "their_relaxation_afterwards_kJ_per_mol": {"the rest": -9, "the ligand": -1}}, "ceilings_on_the_rate": {"method": "A rough ceiling, as no path was searched: the equilibrium constant, times the rate at which the two products would rejoin if every collision of hard spheres 5 Å across did so, and at most kT/h. A barrier to rejoining, a change of spin or the need to line up makes the real rate lower, perhaps by powers of ten. It's the forward rate alone, in the high-pressure limit, so a small molecule at a reactor's pressure can be far slower, and a surface far faster. The rates aren't checked against measurements, and an error of 10 kJ/mol changes one 8-fold at 300 °C. The methods share their entropies, whose error can be tenfold too, and isn't in the spread.", "200 °C": {"log10_of_the_rate_per_s": {"ωB97M-V": 12.0, "PBE0-D3(BJ)": 12.7, "r²SCAN-D4": 12.1, "ωB97M(2)": 11.9, "CCSD(T)": 11.7}, "spread_across_methods_in_powers_of_ten": 1.1, "in_ωB97M-V": {"set_by": "the products' parting", "ΔH_kJ_per_mol": 50, "log10_of_the_prefactor_of_exp(−ΔH/RT)_per_s": 17.6}}, "300 °C": {"log10_of_the_rate_per_s": {"ωB97M-V": 13.0, "PBE0-D3(BJ)": 13.1, "r²SCAN-D4": 13.0, "ωB97M(2)": 12.8, "CCSD(T)": 12.6}, "spread_across_methods_in_powers_of_ten": 0.4, "at the cap that kT/h sets": ["PBE0-D3(BJ)"], "in_ωB97M-V": {"set_by": "the products' parting", "ΔH_kJ_per_mol": 49, "log10_of_the_prefactor_of_exp(−ΔH/RT)_per_s": 17.4}}, "400 °C": "In every method it's at the cap that kT/h sets, 10^13.1 per s, so the energies don't limit it."}, "species": [{"species": "GaMe3(OMe2)", "name": "(dimethyl ether)trimethylgallium", "formula": "C5H15GaO", "spin": "singlet", "starts_relaxed": {"by the learned potential": 40, "by DFT, until clearly higher": 2}, "in_PBE0-D3(BJ)": {"bonds_to_the_centre": [{"ligand": "Me", "count": 3, "distances_Å": {"Ga–C": 1.976}, "bond_order": 0.85, "relaxed_force_constant_N_per_m": 218, "ligand's_intrinsic_charge_e": -0.34}, {"ligand": "OMe2", "count": 1, "distances_Å": {"Ga–O": 2.229}, "bond_order": 0.27, "relaxed_force_constant_N_per_m": 42, "ligand's_intrinsic_charge_e": 0.17}], "angles_degrees": {"C–Ga–C": [118, 119], "C–Ga–O": [97]}, "centre's_charge_e": {"intrinsic": 0.87, "Bader": 1.39}, "dipole_moment_D": 3.37, "highest_filled_level_eV": -6.85, "orbital_gap_eV": 6.5, "zero_point_energy_kJ_per_mol": 496.1, "entropy_at_298_K_J_per_mol_K": 472, "strongest_harmonic_infrared_bands_[cm⁻¹,km/mol]": [[565, 82], [736, 89], [1199, 70], [3030, 66], [3122, 66]], "atoms_Å": "Ga 0.000 0.000 0.000; C 0.292 -1.342 -1.420; H -0.392 -1.228 -2.264; H 1.308 -1.244 -1.813; H 0.198 -2.359 -1.030; C -0.879 1.711 -0.464; H -0.155 2.377 -0.942; H -1.260 2.234 0.417; H -1.703 1.576 -1.169; C 1.157 -0.076 1.600; H 0.912 0.688 2.342; H 2.198 0.081 1.305; H 1.106 -1.057 2.081; C -2.241 -0.390 2.123; O -1.788 -0.967 0.913; C -2.849 -1.243 0.018; H -1.368 -0.229 2.751; H -2.936 -1.070 2.624; H -2.739 0.566 1.934; H -2.412 -1.694 -0.870; H -3.372 -0.322 -0.257; H -3.554 -1.941 0.478"}}, {"species": "GaMe3", "name": "trimethylgallium (TMGa)", "formula": "C3H9Ga", "spin": "singlet", "starts_relaxed": {"by the learned potential": 16, "by DFT, until clearly higher": 1}, "in_PBE0-D3(BJ)": {"bonds_to_the_centre": [{"ligand": "Me", "count": 3, "distances_Å": {"Ga–C": 1.963}, "bond_order": 0.87, "relaxed_force_constant_N_per_m": 228, "ligand's_intrinsic_charge_e": -0.32}], "angles_degrees": {"C–Ga–C": [119, 120, 121]}, "centre's_charge_e": {"intrinsic": 0.96, "Bader": 1.32}, "dipole_moment_D": 0.02, "highest_filled_level_eV": -7.41, "orbital_gap_eV": 6.9, "zero_point_energy_kJ_per_mol": 279.1, "entropy_at_298_K_J_per_mol_K": 363, "strongest_harmonic_infrared_bands_[cm⁻¹,km/mol]": [[578, 88], [742, 48], [769, 67], [778, 57], [1222, 43]], "atoms_Å": "Ga 0.000 0.000 0.000; C -1.648 0.258 -1.034; H -2.503 -0.160 -0.495; H -1.580 -0.283 -1.982; H -1.853 1.307 -1.251; C 1.175 1.512 0.440; H 2.030 1.514 -0.244; H 1.577 1.424 1.451; H 0.670 2.474 0.342; C 0.517 -1.806 0.576; H 0.737 -1.819 1.646; H -0.250 -2.553 0.368; H 1.435 -2.108 0.063"}}, {"species": "Me2O", "name": "dimethyl ether", "formula": "C2H6O", "smiles": "COC", "spin": "singlet"}], "run_times": ["search over shapes, conformers and spins, with the learned potential OrbMol-v2, 3 runs (9 to 22 atoms): 13 to 112 s each on 4 vCPUs (AMD EPYC, Intel Xeon).", "PBE0-D3(BJ) relaxations and vibrations, in the DFT code (22 atoms): 210 s on 8 vCPUs (AMD EPYC).", "single points in four functionals, with PBE0's charges and bond orders, in the DFT code (22 atoms): 122 s on 8 vCPUs (AMD EPYC).", "PBE0-D3(BJ) relaxations and vibrations, in the DFT code, 2 runs (9 to 13 atoms): 11 to 44 s each on 4 vCPUs (AMD EPYC).", "single points in four functionals, with PBE0's charges and bond orders, in the DFT code, 2 runs (9 to 13 atoms): 22 to 55 s each on 4 vCPUs (AMD EPYC).", "CCSD(T) in a triple-zeta basis, and MP2 in a quadruple-zeta one, in the DFT code (22 atoms): 282 s on 32 vCPUs (AMD EPYC).", "CCSD(T) in a triple-zeta basis, and MP2 in a quadruple-zeta one, in the DFT code (13 atoms): 19 s on 16 vCPUs (AMD EPYC).", "CCSD(T) in a triple-zeta basis, and MP2 in a quadruple-zeta one, in the DFT code (9 atoms): 9 s on 8 vCPUs (AMD EPYC).", "PBE0-D3(BJ) single points of the two unrelaxed fragments, in the DFT code (13 atoms): 11 s on 4 vCPUs (AMD EPYC)."]}